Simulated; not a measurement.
{"formula": "C10H18O10Sr", "space_group": "P-1", "property": "band gap under pressure", "method": {"name": "r²SCAN+rVV10, from cells of slightly less and more volume with the shape and atoms relaxed, at 0 K", "program": "dft", "known_error": "In our tests of r²SCAN on nine mostly stiff crystals without moments, the gap's dE/d ln V was on average 1.0 eV from the measured one and its dE/dP 7 meV per GPa, though a soft crystal's error per GPa can be many times that."}, "notes": ["Its molecules, chains or layers are only weakly bound to one another, so the modulus, and any slope per GPa, is rough.", "The remaining notes are on the crystal's structure and ground state.", "The gap in r²SCAN+rVV10 is typically 20 to 30% too narrow, by our tests."], "caution": "Some of these results are doubtful; see the notes after them.", "structure": {"cell": {"a": 6.958, "b": 10.051, "c": 11.041, "alpha": 111.58, "beta": 98.74, "gamma": 96.46}, "sites": [["Sr", "2i", 0.231, 0.0242, 0.4008], ["H", "2i", -0.0149, 0.0775, 0.8971], ["H", "2i", 0.0576, 0.5314, 0.4065], ["H", "2i", 0.0777, 0.5124, 0.8424], ["H", "2i", 0.1085, 0.4982, 0.0682], ["H", "2i", 0.1634, 0.3452, 0.1986], ["H", "2i", 0.1237, 0.869, 0.7763], ["H", "2i", 0.186, 0.0375, 0.1052], ["H", "2i", 0.1712, 0.7068, 0.6653], ["H", "2i", 0.2384, 0.2923, 0.8918], ["H", "2i", 0.2389, 0.2395, 0.695], ["H", "2i", 0.303, 0.6221, 0.4495], ["H", "2i", 0.3263, 0.3815, 0.6109], ["H", "2i", 0.3632, 0.4855, 0.2321], ["H", "2i", 0.3201, 0.8024, 0.9735], ["H", "2i", 0.3617, 0.6454, 0.8497], ["H", "2i", 0.4629, 0.2001, 0.2494], ["H", "2i", 0.4878, 0.9566, 0.8697], ["H", "2i", 0.471, 0.2478, 0.6904], ["C", "2i", 0.0784, 0.53, 0.1684], ["C", "2i", 0.1119, 0.6944, 0.2285], ["C", "2i", 0.2075, 0.5162, 0.3912], ["C", "2i", 0.2112, 0.4632, 0.2438], ["C", "2i", 0.2612, 0.4092, 0.4502], ["C", "2i", 0.234, 0.8227, 0.7206], ["C", "2i", 0.2473, 0.8875, 0.6167], ["C", "2i", 0.3821, 0.2224, 0.0103], ["C", "2i", 0.4194, 0.7619, 0.9051], ["C", "2i", 0.4306, 0.8409, 0.8115], ["O", "2i", 0.0364, 0.2417, 0.7754], ["O", "2i", 0.0876, 0.8995, 0.5527], ["O", "2i", 0.1473, -0.0245, 0.1507], ["O", "2i", 0.2372, 0.133, -0.0018], ["O", "2i", 0.2577, 0.2811, 0.3839], ["O", "2i", 0.2844, 0.7642, 0.2805], ["O", "2i", 0.3071, 0.4654, 0.5822], ["O", "2i", 0.3379, 0.2441, 0.6418], ["O", "2i", 0.3745, 0.3127, 0.9488], ["O", "2i", 0.4125, 0.925, 0.5943]], "relaxed_in": "r²SCAN+rVV10", "starting_structure": "a measured one from the Crystallography Open Database"}, "values": {"gap_slope_with_pressure_meV_per_GPa": 60.6, "gap_slope_with_log_volume_eV": -0.73, "least_direct_gap_slope_with_log_volume_eV": 0.26, "hydrostatic_bulk_modulus_GPa": 12.1}, "ground_state": {"method": "r²SCAN+rVV10", "program": "dft", "energy_above_hull_meV_per_atom": 88, "band_gap_eV": 5.07, "magnetic_order": "none"}, "notes_on_the_results": {"notes": ["With 2% less and more volume (steps of 0.02 in ln V), and the shape and atoms relaxed, the pressure changes by +0.27 and −0.21 GPa, which is a bulk modulus of 12.1 GPa. Each 1% of volume changes a by 0.09%, b by 0.23% and c by 0.42%, and the angles too.", "The r²SCAN+rVV10 gap changes by +14 meV when squeezed and by −15 meV when stretched, so dE/d ln V is −0.73 eV and dE/dP is 60.6 meV per GPa.", "The least direct gap changes by −9 meV when squeezed and by +2 meV when stretched, so its dE/d ln V is 0.26 eV and its dE/dP is −21.5 meV per GPa. The two sides differ, so that slope is rough.", "Its elastic constants didn't settle whether the structure is mechanically stable, and these results are for it with its symmetry kept.", "A slope of under 1 eV in the volume is within the method's error, so even its sign is unsure.", "The remaining notes are on the crystal's structure and ground state.", "The crystal's relaxation moved far from the starting structure.", "Its volume ends 10% smaller than in the measured structure from which it began. The calculation leaves out thermal and zero-point expansion."]}, "run_times": {"this_property": ["r²SCAN+rVV10 relaxation in a fixed cell, 11 runs (78 atoms, 60 k-points): from 97 s (1 step) to 5.2 min (9 steps) on 16 vCPUs, summing to 42 min.", "r²SCAN+rVV10 single point with band energies, 3 runs (78 atoms): from 43 s (18 k-points, bands at 57 k-points) to 92 s (18 k-points, bands at 81 k-points) on 16 vCPUs (Intel Xeon), summing to 3.6 min.", "Together these used 12 vCPU-hours."]}}